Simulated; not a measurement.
{"film": "amorphous Ga–Zn oxide (Ga:Zn = 1:2)", "defect": "one added H", "method": "Plane-wave PAW DFT in VASP 6.6.1, with the potentials In_d, Ga_d_GW, Zn, O and H, at 450 eV, in a periodic amorphous cell of about 72 metal atoms, made self-consistent at the one k-point (¼, ¼, ¼). Each run begins with a rough one in PBEsol, which in a charged cell gives a BRMIX warning, as it starts from neutral atoms. Every run is a single point at a structure that r²SCAN relaxed in our DFT code, in a cell that a learned potential had quenched. A defect's structure is a minimum from a search about one site. It needn't be the lowest there, nor its charge the stable one. The cell has one defect for about 100 O, and a uniform background cancels any charge. Its O are matched to the perfect film's by the least movement, which also names any vacant site, and a distance from the defect is from the nearest of that site and its H. r²SCAN and LAK are meta-GGAs, and HSE06 is a screened hybrid. A quadrupole coupling, as NMR sees it, is C_Q = eQV_zz/h, where V_zz is the largest principal value in size of the electric field gradient at the nucleus, with the atoms at rest and no spin. η is that tensor's asymmetry, from 0 to 1, and near 1 the sign of C_Q means little. Q is 2.85783 for ²H, −25.58 for ¹⁷O, 772 for ¹¹⁵In, 107 for ⁷¹Ga and 122 for ⁶⁷Zn, in mb (Pyykkö, Mol. Phys. 116, 1328, 2018), the last good to 8%. The cores are frozen, so their polarisation is left out. The atoms described are any H, any hydroxyl's O, the nearest metal to any H on metal and, where electrons are trapped, the nearby metal or pair of metals whose spheres gain most s electrons in r²SCAN. Beside an H, those must also match the metals that hold the electrons in our DFT code. If that leaves no O or no metal, the most changed one is added, which is that within 4 Å whose 1s level the defect moves most, up or down. In, Ga and Zn count as bonded to O within 2.65, 2.35 and 2.5 Å, and to H within 2.45, 2.2 and 2.25, and H to O within 1.3.", "film's_making": "The film is modelled by 7 cubic, periodic and stoichiometric cells of 156 atoms, with no surface and no hydrogen of their own. A learned potential cooled each from a melt, at 30 K/ps from 1,900 to 700 K, at no pressure. Most compositions were cooled more slowly, but those like this one then tend to crystallise. 1 more of this film's cells was dropped for beginning to crystallise. r²SCAN relaxed the cells to zero pressure, though a cube keeps a shear stress of about 1 GPa, and aged them: it put a vacancy (neutral, and +2) or a proton at each O, or a hydride beside each metal atom, relaxed, undid that and relaxed again, and kept any form that was over 0.04 eV lower with no O–O or metal–metal bond. A wider search can still find lower ones. A sputtered or ALD film isn't made so, and its structure may differ.", "known_errors": "Against PySCF's r²SCAN with all electrons in 11 small molecules, the gradients at In, Ga and Zn were on average 10 to 12% too small with the usual potentials, and 2 to 4% with semicore ones, which free the next s and p shells. With either they were about 4% too small at O, and 3% too large at H. In four cells of amorphous InGaZnO₄, semicore potentials raised In's by 10%, Ga's by 9% and Zn's by 4%. No value here is corrected for that. In five defects' cells with the usual potentials, a cutoff of 600 eV or four k-points moved an element's in r²SCAN by under 1% on average. No larger cell was tried, and no second code has repeated a film.", "lab_check": "Against seven measured couplings of Zn, Ga and O in crystalline oxides and hydroxides, r²SCAN's median miss was 20%, which misses our bar of 15%, LAK's 20% and HSE06's 18%. r²SCAN's were 20 to 26% too small at three Ga, 43% at the one Zn, and up to 17% too large at three O. With semicore potentials, which we tried afterwards, its median miss was 18%. We found none at In or H, or in a film.", "series": "Quadrupole couplings: added H atoms in amorphous Ga–Zn oxide (Ga:Zn = 1:2)", "cell": {"name": "cell 1, site 108", "atoms_with_no_defect": "Ga24 Zn48 O84", "side_Å": 12.56, "film's_density_g/cm³": 5.14}, "charge": "−1", "hydrogen_is": "H on metal", "atoms_within_4_Å_of_the_defect_or_described_below,_by_their_numbers_in_this_cell,_xyz_in_Å": "H 156: 0.00 0.00 0.00; Ga 6: -0.55 -1.19 0.97; Zn 24: 1.60 0.70 0.42; O 148: -2.03 -0.92 -0.60; O 108: 1.26 -1.07 1.80; O 84: 1.03 2.12 -0.97; O 131: 0.54 -0.41 -2.57; O 155: -1.05 -0.14 2.59; Zn 36: -0.75 -1.77 -2.07; Ga 23: 0.27 1.43 -2.48; Ga 12: -1.20 1.62 2.05; O 132: 0.58 2.20 1.78; Zn 44: -2.55 0.98 -1.02; O 103: -2.11 2.00 0.53; O 113: 2.88 -0.38 -0.70; O 80: -0.01 -3.02 -0.85; Zn 52: 2.83 -1.72 0.85; Ga 18: 2.32 -0.88 -2.39; O 128: -1.21 -2.79 1.66; Ga 15: 0.50 3.44 0.32; O 77: -1.49 2.04 -2.48; Ga 22: 0.61 -0.57 3.58; O 100: 3.19 1.44 1.45", "about_this_form": ["This form came from a search for H on metal, which usually isn't the lowest at this charge: in r²SCAN a hydroxyl beside a metal–metal bond is often lower."], "nuclei": [{"nucleus": "²H of atom 156", "is": "an H on metal", "neighbours_(and_how_many_O_each_metal_has)": "Ga at 1.63 Å (4 O), Zn at 1.80 Å (5 O); nearest O at 2.31 and 2.44 Å", "C_Q_MHz": {"r²SCAN": 0.058, "LAK": 0.061, "HSE06": 0.06}, "η": {"r²SCAN": 0.51, "LAK": 0.5, "HSE06": 0.52}}, {"nucleus": "¹⁷O of atom 148", "is": "the most changed O within 4 Å", "neighbours_(and_how_many_O_each_metal_has)": "Ga at 1.86 Å (4 O), Zn at 2.02 Å (4 O), Zn at 2.12 Å (4 O), Ga at 2.17 Å (4 O)", "from_the_defect_Å": 2.31, "in_the_perfect_film": "Ga at 1.92 Å (4 O), Ga at 1.92 Å (4 O), Zn at 2.16 Å (4 O), Zn at 2.24 Å (4 O)", "moved_from_there_Å": 0.29, "in_the_perfect_film_in_r²SCAN": {"C_Q_MHz": -3.19, "η": 0.81}, "C_Q_MHz": {"r²SCAN": 1.36, "LAK": 1.23, "HSE06": 1.43}, "η": {"r²SCAN": 0.16, "LAK": 0.12, "HSE06": 0.23}}, {"nucleus": "⁷¹Ga of atom 6", "is": "the nearest metal to an H on metal", "neighbours": "O at 1.86, 1.99, 1.99 and 2.17 Å; H at 1.63 Å; nearest metal Zn at 2.91 Å", "from_the_defect_Å": 1.63, "in_the_perfect_film": "O at 1.81, 1.84, 1.92 and 1.94 Å; nearest metal Zn at 3.01 Å", "moved_from_there_Å": 0.16, "in_the_perfect_film_in_r²SCAN": {"C_Q_MHz": -19.2, "η": 0.85}, "C_Q_MHz": {"r²SCAN": -32.2, "LAK": -32.8, "HSE06": -33.3}, "η": {"r²SCAN": 0.59, "LAK": 0.58, "HSE06": 0.58}}], "other_atoms_within_4_Å": {"columns": "the atom (and its neighbours), its distance from the defect in Å, C_Q in MHz in the perfect film in r²SCAN, the same here in r²SCAN, LAK and HSE06, and η here in r²SCAN", "rows": ["Zn 24 (5 O and 1 H, was 5 O) 1.80 -13.7 -7.1 -7.4 -7.3 0.89", "O 108 (Ga2Zn2, was GaZn2) 2.44 4.23 3.26 3.15 3.34 0.74", "O 84 (Ga2Zn) 2.55 4.68 -4.95 -4.71 -5.15 0.80", "O 131 (Ga2Zn) 2.66 5.72 5.57 5.33 5.71 0.19", "O 155 (Ga3Zn, was Ga3) 2.80 4.32 2.75 2.58 2.85 0.76", "Zn 36 (4 O) 2.83 31.4 19.5 19.8 19.7 0.55", "Ga 23 (4 O) 2.87 20.9 19.6 19.6 20.3 0.56", "Ga 12 (4 O) 2.88 11.4 10.9 -10.8 11.3 0.97", "O 132 (Ga2Zn2) 2.89 4.31 3.31 3.16 3.42 0.20", "Zn 44 (4 O) 2.92 -16.6 15.0 15.3 15.4 0.35", "O 103 (GaZn2) 2.95 4.29 4.21 -3.89 4.42 0.98", "O 113 (GaZn3) 2.99 2.00 -2.42 -2.29 -2.57 0.83", "O 80 (Zn3) 3.13 3.92 2.82 2.60 2.95 0.20", "Zn 52 (4 O) 3.42 17.6 -16.2 -16.4 -16.9 0.72", "Ga 18 (4 O) 3.45 9.4 6.8 6.8 7.1 0.91", "O 128 (GaZn3) 3.46 -1.99 -2.89 -2.75 -3.05 0.31", "Ga 15 (5 O) 3.50 -23.6 -20.4 -20.6 -21.3 0.99", "O 77 (Ga2Zn, was Ga2Zn2) 3.54 -2.22 2.53 2.40 2.63 0.94", "Ga 22 (5 O, was 4 O) 3.68 -10.1 15.4 15.6 16.0 0.43", "O 100 (GaZn3) 3.79 -2.40 -2.31 -2.21 -2.40 0.81"]}, "run_times": ["r²SCAN ground state, with core levels and field gradients, in VASP, 2 runs (156 to 157 atoms): 458 to 463 s each on 16 vCPUs (AMD EPYC, Intel Xeon).", "LAK ground state, with core levels and field gradients, in VASP (157 atoms): 856 s on 16 vCPUs (AMD EPYC).", "HSE06 ground state, with core levels and field gradients, in VASP (157 atoms): 2,612 s on 16 vCPUs (Intel Xeon)."]}